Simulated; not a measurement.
{"formula": "Zr3N2", "space_group": "P-3m1", "property": "electric field gradients and quadrupole couplings", "method": {"name": "r²SCAN", "program": "dft", "known_error": "In our tests on 74 crystals, 83 quadrupole couplings of various elements lay typically 10% from the measured ones, and within 25% four times in five, though small ones can be far off."}, "notes": ["The gradients are for atoms at rest. Vzz is the tensor's principal value of largest size. A coupling is the size of eQVzz/h, for the isotope's tabulated quadrupole moment Q (Stone, IAEA, INDC(NDS)-0833, 2021). A site's number counts its element's sites in the structure's order."], "caution": "Some of these results are doubtful; see the notes after them.", "structure": {"cell": {"a": 3.227, "c": 8.03}, "sites": [["Zr", "1a", 0, 0, 0], ["Zr", "2d", "1/3", "2/3", 0.3323], ["N", "2d", "1/3", "2/3", 0.8391]], "relaxed_in": "r²SCAN", "starting_structure": "a calculated one from the Alexandria database"}, "values": {"sites": {"Zr1": {"Vzz_1e21_V_per_m2": 0.17, "asymmetry": 0.0, "isotope": "91Zr", "quadrupole_coupling_size_MHz": 0.734, "highest_NQR_line_MHz": 0.22}, "Zr2": {"Vzz_1e21_V_per_m2": -4.31, "asymmetry": 0.0, "isotope": "91Zr", "quadrupole_coupling_size_MHz": 18.3, "highest_NQR_line_MHz": 5.5}, "N": {"Vzz_1e21_V_per_m2": -0.09, "asymmetry": 0.0, "Vzz_axis": "along c", "isotope": "14N", "quadrupole_coupling_size_MHz": 0.045, "highest_NQR_line_MHz": 0.034}}}, "ground_state": {"method": "r²SCAN", "program": "dft", "energy_above_hull_meV_per_atom": 72, "magnetic_order": "none"}, "notes_on_the_results": {"notes": ["By Löwdin's projections, N's p orbital along the axis of Vzz holds 1.41 electrons, and the two across it 1.41 each on average. These counts move charge from anions to cations, so they compare only between sites with like neighbours, and to about 0.03 electron. In our tests an imbalance of under 0.2 electron followed the gradient poorly.", "At Zr1 and Zr2, a coarser mesh of k-points may change the gradient by up to a quarter, or by 0.04 × 10²¹ V/m² where it is small.", "The remaining notes are on the crystal's structure and ground state.", "Another structure of this formula, one built by analogy with a form of Hf₃N₂, in space group R-3m, lies 57 meV per atom below the crystal."]}, "run_times": {"this_property": ["r²SCAN single point with electric field gradients (5 atoms, 6,250 k-points): 5 s on 16 vCPUs (AMD EPYC).", "r²SCAN single point with electric field gradients (5 atoms, 3,087 k-points): 20 s on 4 vCPUs (AMD EPYC).", "r²SCAN single point (5 atoms, 1,125 k-points): 8 s on 4 vCPUs (AMD EPYC).", "Together these used 3.2 vCPU-minutes."]}}